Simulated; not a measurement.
{"formula": "Nb2Te3", "space_group": "C2/m", "property": "band gap", "method": {"name": "HSE06, without phonons or spin–orbit coupling, but for the values that name the coupling", "program": "dft", "known_error": "In our tests HSE06 closed several narrow gaps, of up to 0.3 eV, and an optical one of 0.75 eV. A zero can also be false where the real crystal has a lower symmetry."}, "notes": ["The calculation keeps the crystal's symmetry, so it could miss a gap that needs orbitals or charges to order, or atoms to pair."], "structure": {"cell": {"a": 15.147, "b": 3.696, "c": 10.548, "beta": 122.98}, "sites": [["Nb", "4i", 0.1683, 0, 0.3835], ["Nb", "4i", 0.2565, 0, 0.1268], ["Te", "4i", 0.0899, 0, 0.8246], ["Te", "4i", 0.3728, 0, 0.458], ["Te", "4i", 0.376, 0, 0.8478]], "relaxed_in": "r²SCAN+rVV10", "starting_structure": "a calculated one from the Materials Project"}, "values": {"band_gap_eV": 0.0, "band_gap_with_spin_orbit_eV": 0.0}, "ground_state": {"method": "r²SCAN+rVV10", "program": "dft", "energy_above_hull_meV_per_atom": 19, "band_gap_eV": 0.0, "band_gap_with_spin_orbit_eV": 0.0, "magnetic_order": "none"}, "notes_on_the_results": {"notes": ["When HSE06 is made self-consistent with spin–orbit coupling, there is still no gap."]}, "run_times": {"this_property": ["HSE06 single point with band energies (10 atoms, 81 k-points, bands at 11 k-points): 4.1 min on 16 vCPUs (AMD EPYC).", "HSE06 single point (10 atoms, 81 k-points): 1.7 min on 16 vCPUs (AMD EPYC).", "r²SCAN+SOC single point with band energies (10 atoms, 120 k-points, with a search for the band edges): 9.5 min on 16 vCPUs (AMD EPYC).", "HSE06+SOC single point with band energies (10 atoms, 81 k-points, bands at 5 k-points): 13 min on 32 vCPUs (AMD EPYC).", "r²SCAN single point (10 atoms, 40 k-points): 6 s on 4 vCPUs (AMD EPYC).", "r²SCAN single point (10 atoms, 400 k-points): 8 s on 16 vCPUs (AMD EPYC).", "r²SCAN single point with band energies (10 atoms, 225 k-points, bands at 270 k-points): 22 s on 16 vCPUs (AMD EPYC).", "Together these used 11 vCPU-hours."]}}